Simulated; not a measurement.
{"formula": "Sc2MgIr5B2", "space_group": "P4/mbm", "property": "electric field gradients and quadrupole couplings", "method": {"name": "r²SCAN", "program": "dft", "known_error": "In our tests on 74 crystals, 83 quadrupole couplings of various elements lay typically 10% from the measured ones, and within 25% four times in five, though small ones can be far off."}, "notes": ["Spin–orbit coupling is left out, which can move the gradients at and beside Ir. In our tests it moved some heavy elements' by next to nothing, and Bi's in Bi₂Se₃ by over half."], "caution": "Some of these results are doubtful; see the notes after them.", "values": {"sites": null}, "structure": {"cell": {"a": 9.483, "c": 3.012}, "sites": [["Sc", "4g", 0.1778, 0.6778, 0], ["Mg", "2a", 0, 0, 0], ["Ir", "2c", 0, 0.5, 0.5], ["Ir", "8j", 0.0694, 0.2202, 0.5], ["B", "4g", 0.3748, 0.8748, 0]], "relaxed_in": "r²SCAN", "starting_structure": "a calculated one from the Alexandria database"}, "ground_state": {"method": "r²SCAN", "program": "dft", "energy_above_hull_meV_per_atom": 0, "magnetic_order": "none"}, "notes_on_the_results": {"notes": ["The gradients are for atoms at rest. Vzz is the tensor's principal value of largest size, in 10²¹ V/m², and η its asymmetry. C_Q is the size of eQVzz/h, for ¹⁹¹Ir, which has spin 3/2 and Q = +816 mb (Stone, IAEA, INDC(NDS)-0833, 2021). A site's number counts its element's sites in the structure's order. None is given as a value, since a gradient at Ir didn't settle.", "At Ir1, Vzz = +19.4 along c and η = 0.75, so ¹⁹¹Ir has C_Q = 383 MHz and its NQR line at 209 MHz.", "The gradient at Ir2 didn't settle, since its Vzz of about −5.22 changes by 1.49 on a coarser mesh of k-points.", "By Löwdin's projections, Ir1's d orbitals hold 7.89 electrons, and dxy + dx²−y² − (dxz + dyz)/2 − dz² is +0.13, with z along the axis of Vzz. These counts move charge from anions to cations, so they compare only between sites with like neighbours, and to about 0.03 electron. A positive imbalance makes Vzz more positive, but uneven p orbitals, which aren't counted, often outweigh it.", "Vzz at other sites: Sc +1.54, Mg +0.28, B +0.33.", "At another element's site that isn't called unsure, a coarser mesh of k-points may change the gradient by up to a quarter, or by 0.04 × 10²¹ V/m² where it is small."]}, "run_times": {"this_property": ["r²SCAN single point with electric field gradients, 2 runs (20 atoms, 800 eV cutoff): 29 s (324 k-points) and 1.8 min (700 k-points) on 16 vCPUs.", "r²SCAN single point (20 atoms, 324 k-points): 22 s on 16 vCPUs (Intel Xeon).", "Together these used 42 vCPU-minutes."]}}